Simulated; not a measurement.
{"formula": "La2ZrS5", "space_group": "Pnma", "property": "Seebeck coefficient against doping and temperature", "of": {"carriers": "electrons"}, "method": {"name": "Boltzmann equation at a constant relaxation time, on HSE06's bands with spin–orbit coupling, as our own script fitted them to its levels and r²SCAN's", "program": "The DFT code and BoltzTraP2 26.3.1", "known_error": "In our only tests with gaps over 1 eV in r²SCAN, on three oxides and TiCoSb, whose gaps reach 2.2 eV, it fell short of all 14 measured coefficients, typically by a third. Our checks add no k-points between the lines that a note describes, so a value can occasionally be off by several times what they show, above all where many bands cross near an edge, as in a supercell."}, "notes": ["Each mass is that of one parabolic band with as many electrons and the same conductivity or Seebeck coefficient.", "The values without an axis are for grains of all orientations side by side.", "While one sign of carrier conducts, the coefficient depends on how the relaxation time changes with energy, and not on its length. The second set of values has scattering in proportion to the density of states, which in doped crystals missed measurements by more, nearly always falling short, and sometimes had the wrong sign.", "The highest power factor is sought among the dopings of 10¹⁷ to 10²¹ per cm³ that give the coefficient the carriers' own sign, and leave the Fermi level within 0.5 eV of the gap.", "Doping only moves the Fermi level in the static crystal's bands, which is crude at 10²¹ per cm³. Phonon drag and polarons are left out, and whether the crystal can be so doped or so heated isn't calculated.", "The remaining notes are on the crystal's structure and ground state.", "The gap in r²SCAN is typically 20 to 30% too narrow, by our tests."], "structure": {"cell": {"a": 11.599, "b": 8.224, "c": 7.445}, "sites": [["La", "8d", 0.1724, 0.0013, 0.0529], ["Zr", "4c", 0.0093, 0.25, 0.5729], ["S", "4c", 0.0046, 0.25, 0.9417], ["S", "4c", 0.19, 0.25, 0.3576], ["S", "4c", 0.2932, 0.25, 0.8368], ["S", "8d", 0.0762, 0.5339, 0.6739]], "relaxed_in": "r²SCAN", "starting_structure": "a measured one from the Crystallography Open Database"}, "values": {"net_doping_per_cm3": [1e+18, 1e+19, 1e+20, 1e+21], "seebeck_coefficient_microvolt_per_K": {"300 K": [-442, -249, -91, -23], "600 K": [-536, -340, -159, -45], "900 K": [-593, -396, -208, -68]}, "seebeck_coefficient_with_scattering_by_density_of_states_microvolt_per_K": {"300 K": [-394, -204, -58, 2], "600 K": [-482, -287, -111, 6], "900 K": [-534, -337, -151, -3]}, "seebeck_coefficient_by_axis_microvolt_per_K": {"a": {"300 K": [-441, -248, -90, null], "600 K": [-533, -337, -156, null], "900 K": [-587, -389, -200, null]}, "b": {"300 K": [-442, -249, -91, -27], "600 K": [-537, -340, -161, -59], "900 K": [-598, -401, -215, -88]}, "c": {"300 K": [-444, -251, -92, -18], "600 K": [-538, -341, -160, -37], "900 K": [-592, -395, -206, -56]}}, "conductivity_over_relaxation_time_1e18_per_ohm_m_s": {"300 K": [0.041, 0.41, 3.8, 30], "600 K": [0.038, 0.38, 3.7, 28], "900 K": [0.036, 0.36, 3.4, 25]}, "conductivity_over_relaxation_time_by_axis_1e18_per_ohm_m_s": {"a": {"300 K": [0.035, 0.35, 3.3, null], "600 K": [0.033, 0.33, 3.1, null], "900 K": [0.03, 0.3, 2.8, null]}, "b": {"300 K": [0.048, 0.48, 4.5, 39], "600 K": [0.045, 0.45, 4.3, 37], "900 K": [0.043, 0.43, 4.1, 34]}, "c": {"300 K": [0.039, 0.39, 3.7, 28], "600 K": [0.037, 0.37, 3.6, 26], "900 K": [0.035, 0.35, 3.4, 23]}}, "undoped_seebeck_coefficient_microvolt_per_K": {"900 K": -74}, "undoped_seebeck_coefficient_with_scattering_by_density_of_states_microvolt_per_K": {"900 K": -136}, "undoped_seebeck_coefficient_by_axis_microvolt_per_K": {"a": {"900 K": -303}, "b": {"900 K": -70}, "c": {"900 K": 68}}, "undoped_conductivity_over_relaxation_time_1e18_per_ohm_m_s": {"900 K": 3.7e-05}, "undoped_conductivity_over_relaxation_time_by_axis_1e18_per_ohm_m_s": {"a": {"900 K": 2.7e-05}, "b": {"900 K": 4.5e-05}, "c": {"900 K": 4.1e-05}}, "undoped_carriers_of_each_sign_per_cm3": {"900 K": 560000000000000.0}, "fermi_level_above_the_conduction_band_bottom_eV": {"300 K": [-0.07, 0.0, 0.11, 0.44], "600 K": [-0.19, -0.07, 0.08, 0.42], "900 K": [-0.34, -0.16, 0.04, 0.38]}, "conductivity_mass_in_electron_masses": {"300 K": [0.69, 0.7, 0.73, 0.94], "600 K": [0.73, 0.74, 0.77, 1.0], "900 K": [0.79, 0.79, 0.82, 1.1]}, "seebeck_mass_in_electron_masses": {"300 K": [0.67, 0.67, 0.69, 0.75], "600 K": [0.7, 0.7, 0.72, 0.76], "900 K": [0.72, 0.72, 0.74, 0.78]}, "highest_power_factor_over_relaxation_time_1e10_W_per_m_K2_s": {"300 K": 3.4, "600 K": 9.5, "900 K": 17}, "doping_at_that_power_factor_per_cm3": {"300 K": 5e+19, "600 K": 2e+20, "900 K": 3e+20}, "seebeck_coefficient_at_that_power_factor_microvolt_per_K": {"300 K": -133, "600 K": -127, "900 K": -141}, "gap_of_these_bands_eV": 1.85}, "ground_state": {"method": "r²SCAN", "program": "dft", "energy_above_hull_meV_per_atom": 0, "magnetic_order": "none"}, "notes_on_the_results": {"notes": ["The bands are r²SCAN's, corrected by a fit to HSE06's own levels at 35 k-points. Near the edges the fit misses a point that is left out of it by about 3 meV, on average.", "The bands have a gap of 1.85 eV, against a gap of 1.41 eV in r²SCAN with spin–orbit coupling. HSE06 places f bands only roughly, so these results would be unreliable if the narrow f bands of La lay near a band edge, which this calculation doesn't tell.", "Within 0.3 eV of their bottom, the conduction bands have minima at Γ (one valley).", "The sums count the calculated bands' states within 1.2 eV of the band edges, with BoltzTraP2's limit on the Fermi function's argument (fd._FD_XMAX) set to 60. For the second set, our script finds the mean squared velocity at each energy in bins of 0.005 meV, on up to eight randomly shifted k-meshes.", "BoltzTraP2 interpolated the bands from 227 k-points that symmetry leaves distinct, and misses further points near the edges by about 1 meV. The crystal's lattice planes lie up to 11.6 Å apart, so each k-point near a band edge was put on a line of 12 across the zone, at right angles to those planes. As a check, the sums were repeated with lines of half as many, and with a Fourier series that is smoother from one line to the next, each time with other random shifts. That changes the given tables of Seebeck coefficients and conductivities by 5% or less, with a coefficient's size taken as at least 86 μV/K and at most 500. Any that it changes by over 5%, or doesn't give, is null, as is an axis's coefficient wherever its conductivity is. So is any mass or power factor that rests on one, or itself changes by over 10%, or whose best doping isn't settled.", "The undoped values hang on the gap, and the coefficient above all on the assumption that electrons and holes have the same relaxation time. At 900 K they hold only for a perfect crystal, since a real one's defects can outnumber so few carriers. At 300 and 600 K so few carriers cross the gap that they aren't given."]}, "run_times": {"this_property": ["r²SCAN+SOC single point with band energies, 5 runs (32 atoms, 18 k-points): from 54 s (bands at 5 k-points) to 2.7 min (bands at 34 k-points) on 16 vCPUs (Intel Xeon), summing to 8.8 min.", "Gaussian-process model of a hybrid's correction to the bands, 3 runs: 1 to 2 s each on 4 vCPUs (AMD EPYC), summing to 4 s.", "HSE06+SOC single point with band energies, 5 runs (32 atoms, 8 k-points, bands at 6 k-points, light settings): 4.9 to 9.0 min each on 32 vCPUs (Intel Xeon), summing to 30 min.", "r²SCAN+SOC single point with band energies, 3 runs (32 atoms, 18 k-points, bands at 50 k-points): 3.5 to 7.8 min each on 16 vCPUs (Intel Xeon), summing to 16 min.", "BoltzTraP2, band interpolation and Boltzmann transport, 3 runs (32 atoms, 20 bands): from 16 s to 27 s (both of those: 227 irreducible k-points) on 4 vCPUs (Intel Xeon), summing to 69 s.", "BoltzTraP2, band interpolation and search for valleys (32 atoms, 20 bands, 83 irreducible k-points): 3 s on 4 vCPUs (Intel Xeon).", "Together these used 23 vCPU-hours."]}}